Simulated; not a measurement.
{"formula": "Cs4RbK3Br8", "space_group": "R-3m", "property": "electric field gradients and quadrupole couplings", "method": {"name": "r²SCAN+rVV10", "program": "dft", "known_error": "In our tests on 74 crystals, 83 quadrupole couplings of various elements lay typically 10% from the measured ones, and within 25% four times in five, though small ones can be far off."}, "notes": ["The gradients are for atoms at rest. Vzz is the tensor's principal value of largest size. A coupling is the size of eQVzz/h, for the isotope's tabulated quadrupole moment Q (Stone, IAEA, INDC(NDS)-0833, 2021). A site's number counts its element's sites in the structure's order.", "The remaining notes are on the crystal's structure and ground state.", "The gap of a halide in r²SCAN+rVV10 is typically 25 to 35% too narrow, by our tests."], "values": {"sites": {"Cs1": {"Vzz_1e21_V_per_m2": -4.62, "asymmetry": 0.0, "isotope": "133Cs", "quadrupole_coupling_size_MHz": 0.383, "highest_NQR_line_MHz": 0.082}, "Cs2": {"Vzz_1e21_V_per_m2": -3.81, "asymmetry": 0.26, "isotope": "133Cs", "quadrupole_coupling_size_MHz": 0.316, "highest_NQR_line_MHz": 0.067}, "Rb": {"Vzz_1e21_V_per_m2": 1.62, "asymmetry": 0.0, "isotope": "87Rb", "quadrupole_coupling_size_MHz": 5.23, "highest_NQR_line_MHz": 2.62}, "K": {"Vzz_1e21_V_per_m2": 0.49, "asymmetry": 0.37, "isotope": "39K", "quadrupole_coupling_size_MHz": 0.716, "highest_NQR_line_MHz": 0.366}, "Br1": {"Vzz_1e21_V_per_m2": -0.24, "asymmetry": 0.0, "Vzz_axis": "along c", "isotope": "79Br", "quadrupole_coupling_size_MHz": 1.81, "highest_NQR_line_MHz": 0.905}, "Br2": {"Vzz_1e21_V_per_m2": -1.33, "asymmetry": 0.19, "Vzz_axis": "along its bonds to Cs and Rb", "isotope": "79Br", "quadrupole_coupling_size_MHz": 9.94, "highest_NQR_line_MHz": 5.0}}}, "structure": {"cell": {"a": 9.718, "c": 24.268}, "sites": [["Cs", "3a", 0, 0, 0], ["Cs", "9e", 0.5, 0, 0], ["Rb", "3b", 0, 0, 0.5], ["K", "9d", 0.5, 0, 0.5], ["Br", "6c", 0, 0, 0.2408], ["Br", "18h", 0.1637, 0.8363, 0.0915]], "relaxed_in": "r²SCAN+rVV10", "starting_structure": "a calculated one from the Alexandria database"}, "ground_state": {"method": "r²SCAN+rVV10", "program": "dft", "energy_above_hull_meV_per_atom": 31, "magnetic_order": "none"}, "notes_on_the_results": {"notes": ["By Löwdin's projections, Br1's p orbital along the axis of Vzz holds 1.87 electrons, and the two across it 1.87 each on average; Br2's p orbital along the axis of Vzz holds 1.87 electrons, and the two across it 1.87 each on average. These counts move charge from anions to cations, so they compare only between sites with like neighbours, and to about 0.03 electron. In our tests an imbalance of under 0.2 electron followed the gradient poorly."]}, "run_times": {"this_property": ["r²SCAN+rVV10 single point with electric field gradients (16 atoms, 4×4×4 k-mesh): 30 s on 4 vCPUs (Intel Xeon).", "r²SCAN+rVV10 single point (16 atoms, 4×4×4 k-mesh): 40 s on 4 vCPUs (Intel Xeon).", "Together these used 4.7 vCPU-minutes."]}}